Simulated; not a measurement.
{"formula": "GdOs2GeSi", "space_group": "I4mm", "property": "optical response and colour of a metal", "method": {"name": "r²SCAN", "program": "dft", "known_error": "In our tests on 21 metals, its reflectance near 633 nm missed the measured one by 4 percentage points in the median, but by 19 to 28 in copper, TiN and AuAl₂, and in an earlier test by 38 in VN."}, "notes": ["The spectrum is that of independent particles, without local fields or spin–orbit coupling. The free electrons' damping isn't calculated, but taken as 0.1 eV. The transitions between bands are smeared by 0.1 eV, and their lifetimes, which would smooth peaks and dips, are left out.", "A reflectance is a flat surface's at normal incidence, and the colour is that of its mirror reflection in daylight. They and ε are means over polarisations. The film is free-standing and has that mean ε, and the sunlight is AM1.5G. The sphere is far smaller than the wavelength, and a value for a range is a mean over photon energy.", "These are the figures of the magnetic order that is given, and can change much with that order. The plasma energy and colour can be far off if the moments are false. r²SCAN misplaces the f levels of Gd, so the transitions from or to them are unreliable.", "The lowest plasmon is taken as the first energy at which ε₁ rises through zero with an ε₂ under 2, or under 5 if that zero is sharp. The strongest peak of energy loss can lie far higher. Over 8 eV ε₁ often grazes zero, so the plasmon can be many eV wide, and another zero could have counted. Its energy hasn't been tested against measurement.", "The remaining notes are on the crystal's structure and ground state.", "r²SCAN can choose the wrong magnetic order in a metal."], "caution": "The crystal's structure or ground state is in some doubt; see the notes after the results.", "values": {"unscreened_plasma_energy_of_free_electrons_eV": 4.52, "least_unscreened_plasma_energy_over_polarisations_eV": 3.98, "polarisation_of_plasmon_and_onset": "along c", "lowest_plasmon_eV": 19.4, "interband_onset_eV": null, "reflectance_percent": {"450 nm": 39, "550 nm": 40, "633 nm": 38, "650 nm": 38}, "permittivity_at_633_nm": {"ε1": 4.7, "ε2": 10}, "interband_ε2": {"0.5 eV": 33, "0.75 eV": 30, "1 eV": 21, "1.25 eV": 15, "1.5 eV": 12, "2 eV": 10, "3 eV": 10, "5 eV": 9.7}, "colour_CIELAB": {"L*": 69, "a*": -2, "b*": 1, "C*": 2}, "sunlight_absorbed_by_an_opaque_piece_percent": 50, "daylight_through_a_10_nm_film_percent": 37, "width_of_hyperbolic_range_eV": 0.0, "absorption_of_a_small_sphere_in_water_um2_per_um3": {"400 to 700 nm": 15, "700 to 1350 nm": 9.2}, "mean_interband_ε2_from_800_to_2500_nm": 21}, "structure": {"cell": {"a": 4.201, "c": 9.831}, "sites": [["Gd", "2a", 0, 0, 0], ["Os", "4b", 0, 0.5, 0.2465], ["Ge", "2a", 0, 0, 0.377], ["Si", "2a", 0, 0, 0.6351]], "relaxed_in": "r²SCAN", "starting_structure": "a guess, made by putting other elements into another crystal's structure, and relaxing or resizing it with learned potentials"}, "ground_state": {"method": "r²SCAN", "program": "dft", "energy_above_hull_meV_per_atom": 6, "magnetic_order": "ferromagnetic", "kind_of_order_is_decided_in_this_method": false}, "notes_on_the_results": {"notes": ["The free electrons' plasma energy is 4.52 eV (4.0 across c and 5.4 along c). The plasmon is given for light polarised along c, where the crystal conducts best. That polarisation's ε₁ first rises through zero at 1.88 eV, but with an ε₂ of 9.3 that is too damped to count as a plasmon. The lowest zero that is sharp, or has little loss, is the plasmon at 19.40 eV.", "Up to 8 eV, the mean ε₂ of the transitions between bands has local peaks of 12 at 2.6 eV and 10 at 5.8 eV. For light polarised along c, the ε₂ of the transitions between bands is already over 1 at 0.3 eV, the lowest energy that is looked at, so no onset is given. A clear window, in which it stays under 1 just above the plasmon, is looked for only where the plasmon lies under 5 eV.", "At 633 nm, depending on the polarisation, it reflects 37% across c and 40% along c, a contrast of 3 points.", "The absorption of a small sphere of it in water has no strong, clear peak between 0.5 and 5 eV, but rises to 42 μm² per μm³ by 5 eV. The sphere's plasmon needs ε₁ near −3.5 and a small ε₂.", "From 1.50 eV to 1.87 eV, ε₁ is negative for one polarisation and positive for another, and that is the widest of several such stretches. But to count as hyperbolic it has to be larger in size than ε₂ in both, and no such range is 0.05 eV wide. Within that stretch it comes nearest at 1.69 eV, where ε is 3.1 + 11i across c and −2.8 + 9.6i along c.", "The remaining notes are on the crystal's structure and ground state.", "The magnetic order is undecided, since the lowest states are too close to rank with confidence."]}, "run_times": {"this_property": ["r²SCAN single point with independent-particle optics (5 atoms, 1,152 k-points, 288-point k-mesh for the optics, 88 bands, k·p interpolation between the k-points, spin-polarised): 50 s on 4 vCPUs (AMD EPYC)."]}}